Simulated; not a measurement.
{"formula": "Ag2CuPO4", "space_group": "P1", "property": "surface energy and band edges", "of": {"face": "(0 1 0)", "terminations": ["Ag, with O at 0.41 Å, Ag at 0.81 Å and PO at 1.88 Å beneath it as cut", "Cu, with O at 0.80 Å beneath it as cut"]}, "method": {"name": "r²SCAN on a slab", "program": "dft"}, "notes": ["The slab's two sides differ, so its energy and stress are their means, and any pair of numbers is in the order of the terminations.", "The slab is bare and stoichiometric. A learned potential (PET-OMat) chose its cut.", "The remaining notes are on the crystal's structure and ground state.", "r²SCAN binds monovalent Cu in oxides too weakly against divalent Cu and the metal, by about 0.1 eV for each Cu atom in our test against measurement. So it makes Cu₂O unstable against CuO and Cu, though the real one is stable.", "r²SCAN puts Cu's and Ag's filled d levels too high, so such a compound's gap is typically 0.8 to 1.5 eV too narrow, and can close."], "caution": "Some of these results are doubtful; see the notes after them.", "values": {"mean_surface_energy_J_per_m2": null, "ionisation_energy_eV": null, "electron_affinity_eV": null}, "structure": {"cell": {"a": 4.943, "b": 4.941, "c": 5.217, "alpha": 63.92, "beta": 63.77, "gamma": 84.57}, "sites": [["Ag", "1a", 0, 0, 0], ["Ag", "1a", 0.2493, 0.817, 0.4754], ["Cu", "1a", 0.3914, 0.6081, 0.032], ["P", "1a", 0.6972, 0.2441, 0.5153], ["O", "1a", 0.0062, 0.4254, 0.3734], ["O", "1a", 0.4409, 0.3694, 0.7192], ["O", "1a", 0.6313, 0.2416, 0.2531], ["O", "1a", 0.7284, 0.9109, 0.7309]], "relaxed_in": "r²SCAN", "starting_structure": "a calculated one from the Alexandria database", "slab": {"atoms": 40, "thickness_A": 22.0, "surface_cell": {"a": 4.94, "b": 5.22, "gamma": 116.2}}}, "ground_state": {"method": "r²SCAN", "program": "dft", "energy_above_hull_meV_per_atom": 67, "magnetic_order": "none"}, "notes_on_the_results": {"notes": ["As cut, the slab has an electric field inside, from a polar cut or from charge that passes between its sides, and it wasn't relaxed. Another termination of this face needn't have one. Such a field tilts a slab's levels, and makes its energy depend on its thickness. So its figures are unreliable, and none is given as a value.", "The cut breaks 13.0 Ag–O (2.37 to 2.72 Å) and 4.3 Cu–O (1.89 Å) bonds per nm², besides 13.0 Ag–Cu (2.61 to 3.00 Å) contacts, for the two new faces together."], "on_the_method": {"known_error": "None applies, since it gives no value."}}, "run_times": {"this_property": ["The learned potential PET-OMat, first guess at the structure, which DFT may not use (8 atoms): 14 s on 4 vCPUs (Intel Xeon).", "The learned potential PET-OMat, screening and relaxations of candidate slabs, 4 runs (at most 128 atoms): from 2.0 min (1 face) to 7.4 min (12 faces) on 16 vCPUs (AMD EPYC), summing to 16 min.", "r²SCAN single point, 22 runs: from 14 s (16 atoms, 144 k-points) to 5.0 min (96 atoms, 55 k-points, cell with vacuum) on 16 vCPUs (AMD EPYC), summing to 43 min.", "r²SCAN single point, 2 runs: 21 s (8 atoms, 288 k-points) and 61 s (16 atoms, 198 k-points) on 4 vCPUs (AMD EPYC).", "r²SCAN relaxation in a fixed cell, 9 runs (cell with vacuum): from 56 s (48 atoms, 15 k-points, 7 steps) to 9.7 min (80 atoms, 32 k-points, 14 steps) on 16 vCPUs (AMD EPYC), summing to 27 min.", "r²SCAN single point with band energies, 2 runs (bands at 22 k-points, cell with vacuum): 4.9 min (80 atoms, 66 k-points) and 7.8 min (96 atoms, 55 k-points) on 16 vCPUs (AMD EPYC).", "r²SCAN single point with band energies, 2 runs (8 atoms, bands at 1 k-point): 16 s (175 k-points) and 16 s (180 k-points) on 4 vCPUs (AMD EPYC).", "HSE06 single point with band energies (8 atoms, 175 k-points, bands at 2 k-points): 26 s on 16 vCPUs (AMD EPYC).", "HSE06 single point, 2 runs (cell with vacuum): 3.4 min (48 atoms, 15 k-points) and 4.8 min (64 atoms, 8 k-points) on 16 vCPUs (AMD EPYC).", "Together these used 29 vCPU-hours.", "These runs were for 4 cuts of its faces together."]}}